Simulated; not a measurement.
{"formula": "HgSnF6", "space_group": "R-3", "property": "Bader charges", "method": {"name": "r²SCAN, with Bader's analysis of the density", "program": "our DFT code", "known_error": "In our tests on over 100 crystals, our DFT code's and VASP's mean charges of an element differed by 0.01 e in the median, and by about 0.3 e at most, in perchlorates, where our DFT code's match a calculation with all the electrons."}, "notes": ["A Bader charge is not an oxidation state: in a salt it's usually smaller, and in an alloy it also counts how the atoms share the space.", "Our own script averages the atoms' charges, and gives any maximum of the density on a bond between two like atoms of a non-metal or metalloid to those atoms.", "The values leave out spin–orbit coupling.", "The remaining notes are on the crystal's structure and ground state.", "The gap of a halide in r²SCAN is typically 25 to 35% too narrow, by our tests.", "With spin–orbit coupling a gap in r²SCAN is usually too narrow, so it needn't be nearer the real one than the gap without."], "values": {"mean_charges_e": {"Hg": 1.44, "Sn": 2.85, "F": -0.71}, "mean_basin_volumes_Å3": {"Hg": 18.2, "Sn": 9.3, "F": 15.6}}, "structure": {"cell": {"a": 5.256, "c": 15.248}, "sites": [["Hg", "3a", 0, 0, 0], ["Sn", "3b", 0, 0, 0.5], ["F", "18f", 0.0013, 0.3058, 0.4243]], "relaxed_in": "r²SCAN", "starting_structure": "a calculated one from the Materials Project"}, "ground_state": {"method": "r²SCAN", "program": "our DFT code", "energy_above_hull_meV_per_atom": 0, "magnetic_order": "none"}, "run_times": {"this_property": ["Our DFT code, r²SCAN single point with Bader charges (8 atoms, 7×7×7 k-mesh): 9 s on 4 vCPUs (AMD EPYC)."]}}